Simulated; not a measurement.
{"formula": "MgFeAlO4", "space_group": "P4_122", "property": "altermagnetism and spin splitting", "method": {"name": "r²SCAN+U (U = 2.5 eV on Fe)", "program": "dft", "known_error": "Its classing of a given order agreed with a second analysis for all 137 antiferromagnets in our tests, so it is as sure as the calculated order and structure."}, "notes": ["The remaining notes are on the crystal's structure and ground state.", "In our tests on oxides, the gap in r²SCAN with a U missed measured ones by 0.5 eV on average, and was about as often too wide as too narrow.", "r²SCAN+U can choose the wrong magnetic order, or give one to a crystal that really has none."], "structure": {"cell": {"a": 5.864, "c": 8.246}, "sites": [["Mg", "4c", 0.2512, 0.2512, 0.375], ["Fe", "4a", 0, 0.2577, 0], ["Al", "4b", 0.5, 0.2581, 0], ["O", "8d", 0.0314, 0.2625, 0.7539], ["O", "8d", 0.2622, 0.4819, 0.9819]], "relaxed_in": "r²SCAN+U (U = 2.5 eV on Fe)", "starting_structure": "a calculated one from the Open Quantum Materials Database"}, "values": {"is_altermagnet": false, "largest_spin_moment_within_a_sphere_μB": 4.02, "best_other_order_less_best_altermagnet_meV_per_magnetic_atom": -8.0}, "ground_state": {"method": "r²SCAN+U", "program": "dft", "energy_above_hull_meV_per_atom": 26, "magnetic_order": "antiferromagnetic"}, "notes_on_the_results": {"notes": ["In the calculated order, spins are parallel out to 2.97 Å, and opposed in all of the Fe–Fe pairs at 5.01 Å and in all at 5.05 Å. The real crystal's pattern can be another.", "It isn't an altermagnet, since a translation takes one spin's atoms to the other's, which makes the two spins' bands the same at every k-point. Of the orders that were searched, the best altermagnet lies 8 meV per Fe higher. That compares the best order of each sort on the structure and k-points of the search's rougher runs, and so leaves out what each gains by relaxing."]}}